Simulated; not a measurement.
{"formula": "La2PtTe", "space_group": "R-3m", "property": "Bader charges", "method": {"name": "r²SCAN+rVV10, with Bader's analysis of the density", "program": "our DFT code", "known_error": "In our tests on over 100 crystals, our DFT code's and VASP's mean charges of an element differed by 0.01 e in the median, and by about 0.3 e at most, in perchlorates, where our DFT code's match a calculation with all the electrons."}, "notes": ["A Bader charge is not an oxidation state: in a salt it's usually smaller, and in an alloy it also counts how the atoms share the space.", "Our own script averages the atoms' charges, and gives any maximum of the density on a bond between two like atoms of a non-metal or metalloid to those atoms.", "Electrons between the atoms, as in an electride, count as an atom's unless the density has a maximum there.", "The values leave out spin–orbit coupling."], "structure": {"cell": {"a": 4.289, "c": 23.168}, "sites": [["La", "6c", 0, 0, 0.2619], ["Pt", "3a", 0, 0, 0], ["Te", "3b", 0, 0, 0.5]], "relaxed_in": "r²SCAN+rVV10", "starting_structure": "a calculated one from the Alexandria database"}, "values": {"mean_charges_e": {"La": 1.57, "Pt": -1.85, "Te": -1.29}, "mean_basin_volumes_Å3": {"La": 23.2, "Pt": 34.7, "Te": 41.9}}, "ground_state": {"method": "r²SCAN+rVV10", "program": "our DFT code", "energy_above_hull_meV_per_atom": 34, "magnetic_order": "none"}, "notes_on_the_results": {"notes": ["The remaining notes are on the crystal's structure and ground state.", "Spin–orbit coupling takes the ground state's density of states at the Fermi level from 0.41 to 0.26 per eV per atom."]}, "run_times": {"this_property": ["Our DFT code, r²SCAN+rVV10 single point with Bader charges (4 atoms, 2,048 k-points): 28 s on 4 vCPUs (AMD EPYC)."]}}